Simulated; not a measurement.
{"material": "amorphous Si₆₃Al₃₇ oxynitride with 35% N", "family": "silicate glasses and oxynitrides", "design": {"base": "Si", "second": "Al", "second_percent": 37, "third": null, "third_percent": 0, "fourth": null, "fourth_percent": 0, "nitrogen": 35}, "nominal_atomic_percent": {"Al": 14.54, "N": 21.25, "O": 39.46, "Si": 24.76}, "method": "One cell of this glass, which learned potentials quenched from the melt and DFT then relaxed. One cell's values scatter about the glass's. Springs kept the hot anions from pairing. So fast a quench leaves more disorder than a real glass has, and the composition may really crystallise or unmix. VASP then calculated the cells in r²SCAN+rVV10 at one k-point, without spin. A cell counts as relaxed if no force is over 0.15 eV/Å. A learned potential proposes how the ions follow a strain or a field, and directions in which it slides are pinned. That can leave one cell's modulus a fifth too high. The moduli are Voigt's averages, an upper bound. Neighbours are counted within 1.32 times the cation's usual distance to its three nearest anions, and their means are over the cations. The mean bond length averages each kind of bond's median. The formation energy is from the elements' crystals and molecules, whose runs had their own cutoff and k-meshes, with no correction. The electrons' responses are plain r²SCAN's. The spectrum is of independent electrons on a finer mesh, with the empty bands raised by HSE06's shift. Tauc's line is fitted where α is 30,000 to 200,000 per cm, and no gap is given where it ends well below the cells' lowest transitions. The index is at 633 nm, from ε∞ in a finite field, with that spectrum's dispersion.", "check_against_measurements": {"summary": "Against measurements on dense films and bulk glasses of oxides and oxynitrides, this method's mean error, and its root-mean-square error in a change, were: density 1% low and 5% (45 cases); Young's modulus 18% low and 21% (29 cases); index 1% high and 3% (34 cases); dielectric constant κ 3% low and 37% (76 cases); Tauc gap 13% low and 23% (31 cases, and 1 with no value). Over amorphous materials of all sorts, they were 1% high and 2% for 50 bond lengths, and 1% high and 13% for 53 coordination numbers. No formation energy or thermal conductivity was compared.", "properties": {"density": {"bar": "met", "least_change_taken_as_resolved": "12%"}, "Young's modulus": {"bar": "missed, with an error in a change of 21% (23% among films), against a bar of 11% and 64% for predicting no change", "least_change_taken_as_resolved": "26%"}, "refractive index": {"bar": "missed, with an error in a change of 4.1% among films, against a bar of 3.5% and 19% for predicting no change", "least_change_taken_as_resolved": "7%"}, "dielectric constant κ": {"bar": "missed, with an error in a change of 37% (45% among films), against a bar of 15% and 90% for predicting no change", "least_change_taken_as_resolved": "45%"}, "Tauc gap": {"bar": "missed, with an error in a change of 23%, against a bar of 9% and 39% for predicting no change", "least_change_taken_as_resolved": "26%"}, "mean bond length": {"bar": "missed, with an error in a change of 2.7% among films, against a bar of 2% and 22% for predicting no change", "least_change_taken_as_resolved": "4%"}, "mean coordination number": {"bar": "missed, with an error in a change of 13% (15% among films), against a bar of 10% and 69% for predicting no change", "least_change_taken_as_resolved": "17%"}}}, "atoms_in_the_cell": {"Al": 14, "N": 22, "O": 40, "Si": 26}, "density_g_per_cm3": 2.841, "youngs_modulus_gpa": 143.574, "mean_coordination": 4.1, "mean_bond_length_angstrom": 1.734, "formation_energy_ev_per_atom": -2.304, "bulk_modulus_gpa": 82.72, "shear_modulus_gpa": 59.293, "failures": [], "structure_from_the_learned_potential": {"cubic_cell_side_angstrom": 10.648, "positions_angstrom": {"Al": [[7.543, 10.035, 4.953], [5.792, 10.2, 2.561], [7.447, 7.676, 9.575], [1.328, 2.6, 5.752], [6.48, 4.328, 4.939], [10.145, 8.179, 5.945], [6.27, 2.155, 1.107], [9.462, 5.713, 3.957], [9.572, 1.567, 6.489], [8.781, 3.496, 1.46], [4.889, 1.959, 9.362], [0.346, 2.806, 10.471], [0.321, 4.499, 7.789], [10.129, 7.639, 0.811]], "N": [[0.962, 4.27, 9.523], [0.377, 6.54, 4.718], [5.52, 7.479, 9.825], [6.663, 1.358, 10.101], [7.612, 9.494, 9.284], [6.843, 9.907, 6.627], [7.703, 2.205, 2.206], [5.917, 9.537, 0.859], [0.123, 1.095, 2.812], [5.261, 2.759, 7.741], [0.594, 9.148, 1.0], [4.402, 9.557, 3.574], [4.949, 10.443, 8.746], [1.268, 8.017, 6.685], [10.342, 9.183, 4.312], [7.262, 5.629, 3.669], [3.481, 8.13, 1.203], [8.812, 0.795, 4.797], [4.094, 8.877, 6.569], [8.551, 6.865, 5.482], [2.517, 10.644, 1.972], [8.658, 1.054, 7.99]], "O": [[8.732, 7.255, 10.636], [3.141, 6.129, 9.207], [7.34, 8.667, 3.83], [2.347, 10.542, 7.66], [7.494, 7.005, 7.994], [1.256, 3.255, 4.142], [4.743, 6.401, 7.312], [4.974, 3.13, 0.195], [1.963, 8.146, 3.231], [3.142, 6.654, 5.275], [2.553, 9.229, 9.7], [5.152, 4.503, 2.251], [5.694, 7.111, 5.102], [10.59, 3.002, 6.861], [7.684, 3.478, 8.663], [2.337, 10.093, 5.167], [4.653, 0.715, 6.026], [3.009, 2.785, 1.867], [9.551, 3.967, 3.392], [5.921, 6.949, 1.761], [1.554, 5.159, 6.759], [7.592, 4.756, 1.136], [9.354, 9.311, 7.009], [6.567, 0.476, 3.873], [4.92, 3.61, 5.222], [1.187, 6.902, 0.022], [3.275, 1.351, 9.754], [0.783, 1.16, 0.136], [6.983, 4.861, 6.649], [3.511, 1.448, 4.002], [7.429, 2.904, 4.886], [5.041, 1.153, 1.925], [9.55, 5.444, 7.547], [2.923, 5.01, 0.764], [0.441, 0.998, 5.591], [5.653, 4.987, 9.103], [10.059, 7.011, 2.512], [2.831, 2.527, 6.523], [9.161, 2.603, 10.405], [0.061, 3.46, 1.464]], "Si": [[8.093, 2.029, 9.263], [8.221, 6.065, 6.979], [2.014, 8.383, 0.299], [10.381, 0.226, 4.272], [7.677, 1.745, 3.821], [7.167, 7.189, 4.477], [4.413, 7.283, 6.035], [0.199, 2.908, 3.015], [3.187, 10.56, 9.05], [0.88, 0.193, 1.414], [4.737, 6.317, 8.91], [0.436, 7.84, 3.582], [6.315, 10.262, 9.99], [3.775, 0.015, 4.728], [1.63, 6.505, 5.898], [3.467, 1.337, 2.388], [1.994, 5.46, 10.136], [3.985, 3.931, 1.253], [8.145, 10.039, 7.788], [6.334, 4.034, 8.004], [6.51, 5.476, 2.097], [5.247, 10.059, 7.084], [3.1, 9.09, 2.577], [4.393, 2.557, 6.311], [2.36, 9.287, 6.605], [5.145, 7.985, 0.722]]}}, "structure_relaxed_by_dft": {"cubic_cell_side_angstrom": 10.632, "positions_angstrom": {"Al": [[7.537, 10.017, 4.949], [5.797, 10.184, 2.567], [7.426, 7.665, 9.558], [1.329, 2.598, 5.752], [6.471, 4.325, 4.927], [10.13, 8.158, 5.937], [6.265, 2.164, 1.108], [9.443, 5.71, 3.945], [9.56, 1.563, 6.481], [8.779, 3.492, 1.476], [4.88, 1.962, 9.351], [0.344, 2.797, 10.449], [0.323, 4.495, 7.772], [10.112, 7.615, 0.804]], "N": [[0.971, 4.255, 9.5], [0.37, 6.525, 4.708], [5.503, 7.479, 9.798], [6.653, 1.367, 10.083], [7.601, 9.481, 9.275], [6.834, 9.882, 6.621], [7.709, 2.18, 2.202], [5.913, 9.52, 0.864], [0.126, 1.095, 2.811], [5.265, 2.754, 7.725], [0.587, 9.127, 0.997], [4.396, 9.541, 3.571], [4.938, 10.434, 8.74], [1.266, 7.995, 6.676], [10.319, 9.164, 4.299], [7.253, 5.621, 3.66], [3.469, 8.105, 1.201], [8.804, 0.792, 4.798], [4.087, 8.86, 6.564], [8.536, 6.868, 5.465], [2.511, 10.624, 1.966], [8.649, 1.052, 7.98]], "O": [[8.703, 7.231, 10.624], [3.131, 6.134, 9.195], [7.325, 8.665, 3.807], [2.333, 10.53, 7.656], [7.482, 6.998, 7.979], [1.259, 3.253, 4.146], [4.735, 6.373, 7.288], [4.958, 3.133, 0.202], [1.957, 8.13, 3.229], [3.135, 6.641, 5.249], [2.552, 9.206, 9.684], [5.134, 4.499, 2.269], [5.682, 7.114, 5.081], [10.57, 3.0, 6.855], [7.684, 3.481, 8.635], [2.331, 10.075, 5.164], [4.646, 0.71, 6.028], [2.989, 2.782, 1.871], [9.539, 3.969, 3.375], [5.909, 6.935, 1.751], [1.563, 5.142, 6.744], [7.561, 4.723, 1.132], [9.347, 9.305, 6.989], [6.554, 0.481, 3.881], [4.909, 3.609, 5.205], [1.17, 6.886, 0.018], [3.264, 1.36, 9.75], [0.77, 1.147, 0.126], [6.976, 4.866, 6.629], [3.51, 1.446, 4.001], [7.431, 2.91, 4.885], [5.038, 1.155, 1.922], [9.552, 5.457, 7.516], [2.914, 5.011, 0.768], [0.448, 1.0, 5.59], [5.651, 4.982, 9.093], [10.029, 6.988, 2.505], [2.827, 2.513, 6.531], [9.148, 2.61, 10.394], [0.079, 3.45, 1.458]], "Si": [[8.083, 2.031, 9.248], [8.211, 6.067, 6.957], [2.005, 8.364, 0.299], [10.375, 0.222, 4.271], [7.671, 1.744, 3.821], [7.155, 7.184, 4.46], [4.401, 7.267, 6.019], [0.212, 2.9, 3.012], [3.176, 10.55, 9.044], [0.874, 0.188, 1.41], [4.728, 6.308, 8.89], [0.429, 7.821, 3.57], [6.305, 10.251, 9.981], [3.772, 0.012, 4.724], [1.626, 6.488, 5.88], [3.462, 1.333, 2.383], [1.987, 5.45, 10.118], [3.97, 3.928, 1.266], [8.139, 10.025, 7.781], [6.33, 4.036, 7.986], [6.495, 5.467, 2.096], [5.242, 10.038, 7.082], [3.096, 9.069, 2.576], [4.387, 2.556, 6.301], [2.35, 9.272, 6.605], [5.132, 7.975, 0.717]]}}, "run_times": ["melt and quench on the learned potential PET-MAD-S 1.6 (with VASP's single points, to correct its pressure), 6 runs (97 to 102 atoms): 5,309 to 6,424 s each on 4 vCPUs (AMD EPYC).", "r²SCAN+rVV10 relaxation in VASP, 6 runs (97 to 102 atoms): 246 to 646 s each on 16 vCPUs (AMD EPYC).", "r²SCAN response to a field in VASP, 4 runs (97 to 102 atoms): 737 to 1,071 s each on 16 vCPUs (AMD EPYC).", "r²SCAN+rVV10 force constants in VASP, 4 runs (97 to 102 atoms): 348 to 717 s each on 16 vCPUs (AMD EPYC, Intel Xeon).", "r²SCAN+rVV10 elastic constants in VASP, 6 runs (97 to 102 atoms): 545 to 741 s each on 16 vCPUs (AMD EPYC, Intel Xeon).", "HSE06 levels in VASP, 4 runs (97 to 102 atoms): 105 to 130 s each on 16 vCPUs (AMD EPYC).", "r²SCAN optical spectrum in VASP, 4 runs (97 to 102 atoms): 388 to 461 s each on 16 vCPUs (AMD EPYC, Intel Xeon)."]}